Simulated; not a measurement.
{"formula": "Y3TeI7", "space_group": "P3m1", "property": "refractive index and optical absorption", "method": {"name": "r²SCAN+rVV10 by independent particles, moved to HSE06's gap, without excitons, local fields, phonons or spin–orbit coupling", "program": "dft", "known_error": "In our tests on 54 crystals with direct gaps over 1.2 eV, it missed the refractive index measured below the gap by 3% on average, while Abbe numbers were about a quarter too high, and absorption near the edge was often only half the measured."}, "notes": ["Local fields would lower the index and the absorption most for light polarised perpendicular to its layers. In our tests on four layered semiconductors, that index less the one within the layers was 0.2 to 0.6 too high, so a large birefringence may be half the real one, and a small one many times too small or of the wrong sign. If p, d or f levels of Te and I form a band edge, spin–orbit coupling mixes them, which can brighten a weak or forbidden transition, though not one that parity forbids.", "The onsets share the error of HSE06's gap. In our tests on 150 semiconductors to which it gave 1 to 4 eV, HSE06 missed the measured gap by 0.3 eV on average, and was up to about 1 eV too narrow in ionic ones.", "The remaining notes are on the crystal's structure and ground state.", "The gap of a halide in r²SCAN+rVV10 is typically 25 to 35% too narrow, by our tests.", "With spin–orbit coupling a gap in r²SCAN+rVV10 is usually too narrow, so it needn't be nearer the real one than the gap without."], "caution": "Some of these results are doubtful; see the notes after them.", "structure": {"cell": {"a": 8.638, "c": 6.915}, "sites": [["Y", "3d", 0.1609, 0.8391, 0], ["Te", "1a", 0, 0, 0.2528], ["I", "1b", "1/3", "2/3", 0.7359], ["I", "3d", 0.4988, 0.5012, 0.2417], ["I", "3d", 0.8335, 0.1665, 0.7407]], "relaxed_in": "r²SCAN+rVV10", "starting_structure": "a calculated one from the Alexandria database"}, "values": {"refractive_index_at_long_wavelengths": 2.19, "electronic_permittivity": 4.81, "refractive_index_at_589_nm": 2.33, "refractive_index_at_589_nm_by_polarisation": {"across c": 2.35, "along c": 2.27}, "birefringence_at_long_wavelengths": 0.057, "birefringence_at_589_nm": 0.082, "abbe_number": 11, "onset_of_direct_absorption_at_1_per_μm_eV": 3.13, "onset_above_band_gap_eV": 0.14, "onset_of_direct_absorption_at_10_per_μm_eV": 3.32, "direct_absorption_at_589_nm_per_μm": 0, "efficiency_of_an_ideal_solar_cell_0.5_μm_thick_by_direct_absorption_percent": 3.3}, "ground_state": {"method": "r²SCAN+rVV10", "program": "dft", "energy_above_hull_meV_per_atom": 18, "magnetic_order": "none"}, "notes_on_the_results": {"notes": ["Every transition is moved up by 0.51 eV, which makes the least direct gap 3.00 eV, as in HSE06. That is also its band gap.", "The transition across r²SCAN+rVV10's least direct gap, at Γ, is weak: its Kane energy 2|p|²/m is 0.01 eV, as a mean over polarisations (0.02 across c and 0.00 along c). That is summed over the 2 transitions within about 0.03 eV of the lowest. The first transition at that point whose mean Kane energy is 1 eV or more lies 0.14 eV higher.", "The polarisations' onsets lie close together: their spread, from where one reaches 1 per μm to where all do, is 0.06 eV.", "Up to 10 eV, the mean ε₂, smoothed by 0.1 eV, has peaks of 5.5 at 4.7 eV, 5.7 at 5.8 eV and 6.1 at 7.1 eV.", "Sunlight (AM1.5G) offers 1.9 mA/cm² above the band gap of 3.00 eV, of which a film 500 nm thick on a mirror, with no reflection at its front, absorbs 1.3. With only the radiative loss of a perfect absorber with that gap, a film's efficiency would be 3.3%.", "Spin–orbit coupling, which is left out, narrows the least direct gap by 0.31 eV, and may move the onsets by as much. The Abbe number would be lower, with the edge so near to blue light. A solar cell's efficiency could be far from this one."]}, "run_times": {"this_property": ["HSE06 single point with band energies (11 atoms, 36 k-points, bands at 3 k-points): 81 s on 16 vCPUs (Intel Xeon).", "r²SCAN+rVV10 single point with independent-particle optics (11 atoms, 48 k-points, 174 bands, k·p interpolation between the k-points): 41 s on 4 vCPUs (AMD EPYC).", "r²SCAN+rVV10 single point with independent-particle optics (11 atoms, 48 k-points, 1 k-point for the optics, 40 empty bands): 28 s on 4 vCPUs (AMD EPYC).", "Together these used 26 vCPU-minutes."]}}